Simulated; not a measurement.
{"formula": "LiInSnCl4", "space_group": "P2_1/m", "property": "Mössbauer parameters", "of": {"nucleus": "119Sn"}, "method": {"name": "r²SCAN+rVV10", "program": "dft", "known_error": "In our tests its isomer shifts missed 27 measured ones by 0.12 mm/s on average, and its splittings were typically a quarter off, and too large for tin(II)."}, "notes": ["The parameters are for atoms at rest. Velocities are for the γ ray of 23.87 keV. The splitting has the sign of eQVzz, for the excited level's tabulated quadrupole moment Q of −132 mb (Stone, IAEA, INDC(NDS)-0833, 2021).", "The isomer shift is against CaSnO₃ or SnO₂, from the density at the nucleus by a straight line that is fitted to the measured shifts of 27 sites. How well it ranks similar crystals hasn't been tested.", "Spin–orbit coupling is left out, which can move the gradients at and beside In and Sn. In our tests it moved some heavy elements' by next to nothing, and Bi's in Bi₂Se₃ by over half.", "The remaining notes are on the crystal's structure and ground state.", "The gap of a halide in r²SCAN+rVV10 is typically 25 to 35% too narrow, by our tests."], "caution": "The crystal's structure or ground state is in some doubt; see the notes after the results.", "values": {"sites": {"Sn": {"isomer_shift_mm_per_s": 3.64, "quadrupole_splitting_mm_per_s": 1.44, "Vzz_1e21_V_per_m2": -17.4, "asymmetry": 0.14, "Vzz_axis": "at 45° to its shortest bond (to Cl)"}}}, "structure": {"cell": {"a": 7.499, "b": 6.793, "c": 7.909, "beta": 106.57}, "sites": [["Li", "2e", 0.2279, 0.25, 0.1946], ["In", "2e", 0.784, 0.25, 0.5149], ["Sn", "2e", 0.7281, 0.25, 0.0318], ["Cl", "2e", 0.0169, 0.25, 0.9042], ["Cl", "2e", 0.1278, 0.25, 0.4407], ["Cl", "4f", 0.4367, 0.5054, 0.2028]], "relaxed_in": "r²SCAN+rVV10", "starting_structure": "a calculated one from the Alexandria database"}, "ground_state": {"method": "r²SCAN+rVV10", "program": "dft", "energy_above_hull_meV_per_atom": 86, "magnetic_order": "none"}, "notes_on_the_results": {"notes": ["By Löwdin's projections, Sn's valence shell holds 1.82 s and 1.44 p electrons, of which the p orbital along the axis of Vzz holds 0.61 electrons, and the two across it 0.42 each on average. These counts move charge from anions to cations, so they compare only between sites with like neighbours, and to about 0.03 electron. In our tests an imbalance of under 0.2 electron followed the gradient poorly. In a few test crystals an s electron was worth about +3.6 mm/s of shift, and a p electron −0.4.", "The remaining notes are on the crystal's structure and ground state.", "The crystal's relaxation moved far from the starting structure."]}, "run_times": {"this_property": ["r²SCAN+rVV10 single point with electric field gradients (14 atoms, 96 k-points): 10 s on 16 vCPUs (Intel Xeon).", "r²SCAN+rVV10 single point (14 atoms, 96 k-points): 12 s on 16 vCPUs (Intel Xeon).", "Together these used 5.9 vCPU-minutes."]}}